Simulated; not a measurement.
{"formula": "BiCoSnO5", "space_group": "C2/c", "property": "orbital make-up of the electronic states", "method": {"name": "r²SCAN+U (U = 2.3 eV on Co), with Löwdin's projections of the states", "program": "our DFT code", "known_error": "In our tests on eleven compounds of Cr to Ni, VASP's U, which acts on other orbitals than our DFT code's, gave the d states 1 to 9 points more of the valence edge, in one made the lowest empty state another band's, and moved the d states' centre up by up to 0.4 eV and the anion's p down by up to 0.6 in the five where those were compared, while another choice of orbitals often changes a share by 10 to 60% of itself."}, "notes": ["Our DFT code projects the states on free atoms' orbitals, made orthogonal by Löwdin's method, and our own script averages over energy, so counts and shares are approximate.", "A shell's centre is the mean energy of the middle 80% of its filled states, over all its element's atoms, and its marks are the means around their 10% and 90% points. Its count includes its share of the bonds, so a formally empty shell has one too.", "What a shell has below the lowest energy that is counted, as in the 2s bands of N, O and F, is left out, so its count can be short.", "Energies are from the valence-band top, and states are counted down to −12 eV, or −17 for Bi 6s and Sn 5s. A shell may have gaps between its marks, so its centre is a mean and needn't be a level. Weight in a distant band can pull a mark far out, and the centre too.", "The U lowers the filled states of the shell that it acts on and raises the empty ones, so these figures depend on its size.", "The shares of the highest filled and the lowest empty state are means over any states that are degenerate with them. Those within 0.3 eV can differ, since a flatter band nearby can outweigh that state.", "The rest of the states lies in shells that aren't named, such as most elements' outer s, or in no orbital, as between the atoms. Most metals' empty p shells aren't projected on, so their neighbours' counts and shares take in part of that weight.", "These states are calculated without spin–orbit coupling, which would split Bi 6p and Sn 5p.", "The remaining notes are on the crystal's structure and ground state.", "In our tests on oxides, the gap in r²SCAN with a U missed measured ones by 0.5 eV on average, and was about as often too wide as too narrow.", "r²SCAN+U can choose the wrong magnetic order, or give one to a crystal that really has none."], "caution": "The crystal's structure or ground state is in some doubt; see the notes after the results.", "values": {"filled_shells": {"Bi 6s": {"electrons_per_atom": 1.9, "centre_eV": -8.76, "lower_mark_eV": -9.9, "upper_mark_eV": -1.3}, "Bi 6p": {"electrons_per_atom": 1.2, "centre_eV": -3.76, "lower_mark_eV": -5.4, "upper_mark_eV": -1.9}, "Co 3d": {"electrons_per_atom": 6.8, "centre_eV": -4.41, "lower_mark_eV": -6.6, "upper_mark_eV": -0.9}, "Sn 5s": {"electrons_per_atom": 0.6, "centre_eV": -6.81, "lower_mark_eV": -7.8, "upper_mark_eV": -3.9}, "Sn 5p": {"electrons_per_atom": 0.9, "centre_eV": -4.34, "lower_mark_eV": -6.3, "upper_mark_eV": -2.2}, "O 2p": {"electrons_per_atom": 5.1, "centre_eV": -2.72, "lower_mark_eV": -5.8, "upper_mark_eV": -0.8}}, "shares_within_0.3_eV_of_the_valence_band_top_percent": {"O 2p": 65, "Co 3d": 24, "Bi 6s": 7, "Bi 6p": 1, "the rest": 2}, "shares_within_0.3_eV_of_the_conduction_band_bottom_percent": {"Co 3d": 74, "O 2p": 19, "Bi 6p": 5, "Bi 6s": 1, "the rest": 1}, "shares_of_the_highest_filled_state_percent": {"O 2p": 65, "Co 3d": 24, "Bi 6s": 9, "Bi 6p": 1, "the rest": 2}, "shares_of_the_lowest_empty_state_percent": {"Co 3d": 79, "O 2p": 15, "Bi 6p": 4, "Sn 5p": 1, "the rest": 1}}, "structure": {"cell": {"a": 6.702, "b": 9.389, "c": 7.379, "beta": 113.16}, "sites": [["Bi", "4e", 0, 0.3247, 0.25], ["Co", "4e", 0, 0.6745, 0.25], ["Sn", "4a", 0, 0, 0], ["O", "4e", 0, 0.0862, 0.25], ["O", "8f", 0.1069, 0.2059, 0.6051], ["O", "8f", 0.1794, 0.4519, 0.931]], "relaxed_in": "r²SCAN+U (U = 2.3 eV on Co)", "starting_structure": "a calculated one from the Alexandria database"}, "ground_state": {"method": "r²SCAN+U", "program": "our DFT code", "energy_above_hull_meV_per_atom": 133, "magnetic_order": "antiferromagnetic"}, "notes_on_the_results": {"notes": ["The remaining notes are on the crystal's structure and ground state.", "The electrons with a U may settle in several states, and this is the lowest that a search found in this cell."]}, "run_times": {"this_property": ["Our DFT code, r²SCAN+U single point with density of states (32 atoms, 4×4×4 k-mesh, 441-point k-mesh for the density of states, spin-polarised): 3.4 min on 16 vCPUs (AMD EPYC)."]}}